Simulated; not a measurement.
{"formula": "CaMnInCl5", "space_group": "C2/c", "property": "band gap", "method": {"name": "HSE06, without phonons or spin–orbit coupling", "program": "dft"}, "notes": ["HSE06's band edges were sought on its k-mesh, at points where the ground state's bands lie at or near their edges, and where its own levels pointed to a narrower gap. So a place that symmetry doesn't fix is usually taken from those bands, and is only rough.", "Excitations within a partly filled d shell can absorb light far below this gap.", "HSE06 with spin–orbit coupling isn't set up here for magnets.", "Spin–orbit coupling, which is left out, may change this gap.", "Coordinates of k are in the reciprocal axes of the conventional cell.", "The remaining notes are on the crystal's structure and ground state.", "r²SCAN+U+rVV10 can choose the wrong magnetic order, or give one to a crystal that really has none."], "caution": "The crystal's structure or ground state is in some doubt; see the notes after the results.", "values": {"band_gap_eV": 4.44, "gap_type": "indirect", "valence_top_at": "Γ", "conduction_bottom_at": "near k = (0.32, 0, −0.36)", "least_direct_gap_eV": 4.49, "least_direct_gap_at": "near k = (0.25, 0, −0.29)", "band_gap_with_spin_orbit_eV": null, "sizes_of_the_largest_moments_within_atomic_spheres_μB": {"Mn": 4.36}}, "structure": {"cell": {"a": 8.765, "b": 11.9, "c": 9.586, "beta": 111.79}, "sites": [["Ca", "4a", 0, 0, 0], ["Mn", "4e", 0, 0.3207, 0.25], ["In", "4e", 0, 0.6603, 0.25], ["Cl", "4e", 0, 0.906, 0.25], ["Cl", "8f", 0.1252, 0.2063, 0.1193], ["Cl", "8f", 0.1853, 0.428, 0.4507]], "relaxed_in": "r²SCAN+U+rVV10 (U = 1.7 eV on Mn)", "starting_structure": "a calculated one from the Alexandria database"}, "ground_state": {"method": "r²SCAN+U+rVV10", "program": "dft", "energy_above_hull_meV_per_atom": 63, "band_gap_eV": 3.79, "magnetic_order": "antiferromagnetic", "kind_of_order_is_decided_in_this_method": false}, "notes_on_the_results": {"notes": ["At their nearest, the two edges' k-points lie 0.28 Å⁻¹ apart.", "The remaining notes are on the crystal's structure and ground state.", "The magnetic order is undecided, since the lowest states are too close to rank with confidence.", "The gap depends on the order: in r²SCAN+U+rVV10 and on the same k-points, another state, with a net moment of 5.0 μB per formula unit, has a gap that is 0.06 eV narrower."], "on_the_method": {"known_error": "We have no test on such salts of divalent manganese, and in our tests on ten ionic halides without moments, to which it gave 4 to 6 eV, HSE06 was 1.1 to 2.6 eV narrower than the measured band gap."}}, "run_times": {"this_property": ["HSE06 single point with band energies (16 atoms, 18 k-points, bands at 6 k-points, spin-polarised): 2.3 min on 16 vCPUs (Intel Xeon)."]}}